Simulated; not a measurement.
{"formula": "K2NpSe3", "space_group": "C2/m", "property": "Bader charges", "method": {"name": "r²SCAN+rVV10, with Bader's analysis of the density", "program": "our DFT code", "known_error": "In our tests on over 100 crystals, our DFT code's and VASP's mean charges of an element differed by 0.01 e in the median, and by about 0.3 e at most, in perchlorates, where our DFT code's match a calculation with all the electrons."}, "notes": ["A Bader charge is not an oxidation state: in a salt it's usually smaller, and in an alloy it also counts how the atoms share the space.", "Our own script averages the atoms' charges, and gives any maximum of the density on a bond between two like atoms of a non-metal or metalloid to those atoms.", "The values leave out spin–orbit coupling.", "The remaining notes are on the crystal's structure and ground state.", "A partly filled 5f shell has several states in r²SCAN, and a calculation can end in one that is up to 0.1 eV per atom above the lowest, with another gap and another ranking of the magnetic orders.", "The ground state's moments on neptunium are the spins alone, without the orbital moments that spin–orbit coupling brings. The real moments on neptunium, and their order, may be quite different, or they may vanish.", "r²SCAN puts the filled 5f levels of neptunium too high and the empty ones too low, so the real gap may be much wider than r²SCAN's.", "With spin–orbit coupling a gap in r²SCAN+rVV10 is usually too narrow, so it needn't be nearer the real one than the gap without.", "r²SCAN+rVV10 can choose the wrong magnetic order, or give one to a crystal that really has none."], "caution": "Some of these results are doubtful; see the notes after them.", "values": {"mean_charges_e": null}, "structure": {"cell": {"a": 7.469, "b": 12.922, "c": 7.967, "beta": 108.38}, "sites": [["K", "2a", 0, 0, 0], ["K", "2d", 0, 0.5, 0.5], ["K", "4g", 0, 0.3456, 0], ["Np", "4h", 0, 0.1678, 0.5], ["Se", "4i", 0.2014, 0, 0.7093], ["Se", "8j", 0.2423, 0.1854, 0.2867]], "relaxed_in": "r²SCAN+rVV10", "starting_structure": "a calculated one from the Alexandria database"}, "ground_state": {"method": "r²SCAN+rVV10", "program": "our DFT code", "energy_above_hull_meV_per_atom": 0, "magnetic_order": "antiferromagnetic"}, "notes_on_the_results": {"notes": ["A run for this analysis departs from the ground state's: the energy differs by over 25 meV per atom. So one of the two isn't converged, or they are in different states. For that reason its figures, which follow, don't count as the crystal's values.", "Bader charges, in e, as each element's mean: K +0.79, Np +1.94 and Se −1.18.", "The atoms' regions have mean volumes, in Å³, of: K 21.5, Np 20.8 and Se 39.6.", "The remaining notes are on the crystal's structure and ground state.", "In rougher runs, whose k-points may differ, another magnetic order lies only 0.3 meV per Np below the one that is given, and has a gap in r²SCAN+rVV10 that is about 0.3 eV narrower. Relaxing the crystal in its magnetic order failed or led to another order, so its structure is not its own minimum."]}, "run_times": {"this_property": ["Our DFT code, r²SCAN+rVV10 single point with Bader charges (12 atoms, 5×5×5 k-mesh, spin-polarised): 71 s on 16 vCPUs (AMD EPYC)."]}}